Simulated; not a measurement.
{"formula": "AgMnS2", "space_group": "Cm", "property": "electric field gradients and quadrupole couplings", "method": {"name": "r²SCAN", "program": "dft", "known_error": "In our tests on 74 crystals, none a known magnet or with a U, 83 quadrupole couplings lay typically 10% from the measured ones, but small ones can be far off, and in four salts with nearly degenerate d orbitals Fe's Mössbauer splittings were mostly 1.6 to 3 times too large."}, "notes": ["The gradients are for atoms at rest. Vzz is the tensor's principal value of largest size. A coupling is the size of eQVzz/h, for the isotope's tabulated quadrupole moment Q (Stone, IAEA, INDC(NDS)-0833, 2021). A site's number counts its element's sites in the structure's order.", "The gradients are those of the magnetic state, whose order, uneven filling of the orbitals or slight distortion can give a site a gradient or an asymmetry that the structure's symmetry forbids. Where it makes a site's atoms differ, the largest is given. An NQR line leaves out the hyperfine field of that order, which would split it.", "The remaining notes are on the crystal's structure and ground state.", "Without a U, r²SCAN can turn an insulating sulfide or selenide with moments into a metal, as r²SCAN did GaV₄S₈ in our tests, though most such metals had no gap in HSE06 either.", "r²SCAN can give a metal moments that are too large, or that the real one lacks, and can choose the wrong order."], "caution": "Some of these results are doubtful; see the notes after them.", "values": {"sites": {"Ag": {"Vzz_1e21_V_per_m2": -11.6, "asymmetry": 0.79}, "Mn": {"Vzz_1e21_V_per_m2": 0.42, "asymmetry": 0.66, "Vzz_axis": "along c", "isotope": "55Mn", "quadrupole_coupling_size_MHz": 3.38, "highest_NQR_line_MHz": 0.947}, "S1": {"Vzz_1e21_V_per_m2": -2.38, "asymmetry": 0.7, "isotope": "33S", "quadrupole_coupling_size_MHz": 3.99, "highest_NQR_line_MHz": 2.15}, "S2": {"Vzz_1e21_V_per_m2": 1.94, "asymmetry": 0.17, "isotope": "33S", "quadrupole_coupling_size_MHz": 3.25, "highest_NQR_line_MHz": 1.63}}}, "structure": {"cell": {"a": 6.054, "b": 3.626, "c": 6.821, "beta": 91.25}, "sites": [["Ag", "2a", 0, 0, 0], ["Mn", "2a", 0.2746, 0, 0.5355], ["S", "2a", 0.6003, 0, 0.7425], ["S", "2a", 0.9432, 0, 0.3487]], "relaxed_in": "r²SCAN", "starting_structure": "a calculated one from the Alexandria database"}, "ground_state": {"method": "r²SCAN", "program": "dft", "energy_above_hull_meV_per_atom": 26, "magnetic_order": "antiferromagnetic"}, "notes_on_the_results": {"notes": ["At Mn, a coarser mesh of k-points changes the gradient by 6%.", "By Löwdin's projections, Mn's d orbitals hold 5.35 electrons, and dxy + dx²−y² − (dxz + dyz)/2 − dz² is +0.01, with z along the axis of Vzz. These counts move charge from anions to cations, so they compare only between sites with like neighbours, and to about 0.03 electron. A positive imbalance makes Vzz more positive, but uneven p orbitals, which aren't counted, often outweigh it.", "At Ag, S1 and S2, a coarser mesh of k-points may change the gradient by up to a quarter, or by 0.04 × 10²¹ V/m² where it is small.", "The remaining notes are on the crystal's structure and ground state.", "The crystal's relaxation began in space group P3m1 with 4 atoms in the primitive cell, and didn't keep that symmetry.", "Against the structure on which the magnetic orders were first compared, the lowest one's relaxation strains the crystal by up to 2.5% and shifts atoms by up to 0.28 Å."]}, "run_times": {"this_property": ["r²SCAN single point with electric field gradients, 2 runs (8 atoms, spin-polarised): 86 s (1,296 k-points) and 4.8 min (3,000 k-points) on 16 vCPUs (Intel Xeon).", "r²SCAN single point (8 atoms, 1,800 k-points, spin-polarised): 74 s on 16 vCPUs (AMD EPYC).", "Together these used 2.0 vCPU-hours."]}}